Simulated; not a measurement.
{"material": "amorphous Si₀.₈In₀.₂O₁.₉ on GaN", "family": "amorphous insulators on GaN and silicon carbide", "design": {"channel": "GaN", "host": "Si", "guest": "In", "share": 0.2, "nitrogen": 0}, "what": "one periodic stack of amorphous Si₀.₈In₀.₂O₁.₉ and GaN(0001), with two interfaces", "formula": "Ga120In8H18N120O85Si32", "method": "Quenched from the melt with the learned potential PET-MAD, and partly relaxed in r²SCAN with the channel's inner planes held. The barriers use this stack's line-up, HSE06 edges for the channel, and dielectric-dependent PBE0 edges for the vibrating glass. The channel is two mirrored halves, whose backs are capped with hydrogen and face each other across a gap.", "check_against_measurements": {"summary": "Barriers for holes were compared with 18 photoemission values from three groups, mostly of simple oxides on GaN. A change of insulator within one group's values was 0.63 eV off, against 1.03 eV for predicting no change, but among the metal oxides alone it was hardly better than predicting no change. Barriers for electrons failed the same check (1.6 eV off, no better than no change), and oxynitrides, the interface's own dipole and the other properties are unchecked.", "properties": {"barrier for holes": {"bar": "missed, with an error in a change of 0.63 eV, where 0.5 was allowed and predicting no change gives 1.03", "least_change_taken_as_resolved": "0.65 eV"}}, "failed": {"barrier for electrons": "an error in a change of 1.63 eV, against a bar of 0.50 and 1.60 for predicting no change"}}, "known_limit": "Against 12 measured cases on GaN and SiC, ten of this method's conduction edges were within about 0.8 eV, as often high as low. MgO's was about 3 eV too low, and that of an oxide of Al and Ti 1.5 eV too high. So a change in the barrier for electrons between insulators was no better than predicting none.", "caveats": ["By our own rule, a cell is partly crystallised if its cations' strongest Bragg peak is over half a perfect crystal's. Glassy ones have 0.15 to 0.4 of it, and some lie between.", "The hybrid's gaps of these glasses can miss those of real films by about 2 eV either way. Silica's is 9.9 eV against a measured 8.9 (Afanas'ev and Stesmans, 2000), and MgO's barriers on GaN are 2.3 eV for holes and 0.1 for electrons, against a measured 1.2 and 2.8 (Supardan and colleagues, 2019)."], "against_photoemission": "This very pair wasn't compared. In the check's SiO₂ on GaN, the barrier for holes is within 0.1 eV of the median of 2 series of measurements (whose values span 1.2 eV). This design may miss by another amount.", "quench_ps": 13.8, "partly_crystallised": false, "strongest_bragg_peak_of_the_cations": 0.204, "barriers_ev": {"electrons": 1.613, "holes": 2.324}, "r2scan_gap_at_one_k_point_ev": 1.636, "largest_force_left_ev_angstrom": 0.132, "structure_from_learned_potential": {"lattice_angstrom": [[9.567, 5.524, 0.0], [-9.567, 5.524, 0.0], [0.0, 0.0, 47.576]], "sites_fractional": [["Ga", 0.0035, 0.5054, 0.5892], ["Ga", 0.174, 0.8402, 0.5885], ["Ga", 0.0052, 0.003, 0.5929], ["Ga", 0.1735, 0.3369, 0.5883], ["Ga", 0.336, 0.667, 0.5912], ["Ga", 0.3373, 0.1679, 0.5901], ["Ga", 0.5033, 0.4978, 0.5896], ["Ga", 0.6678, 0.8378, 0.5829], ["Ga", 0.5027, 0.0016, 0.5908], ["Ga", 0.6683, 0.3331, 0.5903], ["Ga", 0.8343, 0.6732, 0.5882], ["Ga", 0.8401, 0.1758, 0.5933], ["N", 0.1716, 0.6713, 0.5764], ["N", 0.3413, 0.0055, 0.5753], ["N", 0.1666, 0.1653, 0.5768], ["N", 0.3415, 0.5048, 0.5761], ["N", 0.5005, 0.8343, 0.5754], ["N", 0.5053, 0.3343, 0.5754], ["N", 0.6695, 0.6713, 0.5757], ["N", 0.8379, 0.0063, 0.5785], ["N", 0.6722, 0.1658, 0.5772], ["N", 0.835, 0.5068, 0.5772], ["N", 0.0005, 0.8366, 0.5768], ["N", 0.0015, 0.3356, 0.5759], ["Ga", 0.1675, 0.6673, 0.5354], ["Ga", 0.3352, 0.0017, 0.535], ["Ga", 0.1669, 0.1662, 0.5357], ["Ga", 0.3347, 0.5011, 0.5353], ["Ga", 0.498, 0.8335, 0.5345], ["Ga", 0.5007, 0.3327, 0.5352], ["Ga", 0.6665, 0.6656, 0.5342], ["Ga", 0.8365, 0.0037, 0.5356], ["Ga", 0.6676, 0.166, 0.5361], ["Ga", 0.8332, 0.5002, 0.5354], ["Ga", 0.0003, 0.8344, 0.5354], ["Ga", 0.9995, 0.3329, 0.5354], ["N", 0.0, 0.5, 0.5217], ["N", 0.1667, 0.8333, 0.5217], ["N", 0.0, 0.0, 0.5217], ["N", 0.1667, 0.3333, 0.5217], ["N", 0.3333, 0.6667, 0.5217], ["N", 0.3333, 0.1667, 0.5217], ["N", 0.5, 0.5, 0.5217], ["N", 0.6667, 0.8333, 0.5217], ["N", 0.5, 0.0, 0.5217], ["N", 0.6667, 0.3333, 0.5217], ["N", 0.8333, 0.6667, 0.5217], ["N", 0.8333, 0.1667, 0.5217], ["Ga", 0.0, 0.5, 0.4806], ["Ga", 0.1667, 0.8333, 0.4806], ["Ga", 0.0, 0.0, 0.4806], ["Ga", 0.1667, 0.3333, 0.4806], ["Ga", 0.3333, 0.6667, 0.4806], ["Ga", 0.3333, 0.1667, 0.4806], ["Ga", 0.5, 0.5, 0.4806], ["Ga", 0.6667, 0.8333, 0.4806], ["Ga", 0.5, 0.0, 0.4806], ["Ga", 0.6667, 0.3333, 0.4806], ["Ga", 0.8333, 0.6667, 0.4806], ["Ga", 0.8333, 0.1667, 0.4806], ["N", 0.1667, 0.6667, 0.4671], ["N", 0.3333, 1.0, 0.4671], ["N", 0.1667, 0.1667, 0.4671], ["N", 0.3333, 0.5, 0.4671], ["N", 0.5, 0.8333, 0.4671], ["N", 0.5, 0.3333, 0.4671], ["N", 0.6667, 0.6667, 0.4671], ["N", 0.8333, 1.0, 0.4671], ["N", 0.6667, 0.1667, 0.4671], ["N", 0.8333, 0.5, 0.4671], ["N", 0.0, 0.8333, 0.4671], ["N", 1.0, 0.3333, 0.4671], ["Ga", 0.1667, 0.6667, 0.426], ["Ga", 0.3333, 1.0, 0.426], ["Ga", 0.1667, 0.1667, 0.426], ["Ga", 0.3333, 0.5, 0.426], ["Ga", 0.5, 0.8333, 0.426], ["Ga", 0.5, 0.3333, 0.426], ["Ga", 0.6667, 0.6667, 0.426], ["Ga", 0.8333, 1.0, 0.426], ["Ga", 0.6667, 0.1667, 0.426], ["Ga", 0.8333, 0.5, 0.426], ["Ga", 0.0, 0.8333, 0.426], ["Ga", 1.0, 0.3333, 0.426], ["N", 0.0, 0.5, 0.4125], ["N", 0.1667, 0.8333, 0.4125], ["N", 0.0, 0.0, 0.4125], ["N", 0.1667, 0.3333, 0.4125], ["N", 0.3333, 0.6667, 0.4125], ["N", 0.3333, 0.1667, 0.4125], ["N", 0.5, 0.5, 0.4125], ["N", 0.6667, 0.8333, 0.4125], ["N", 0.5, 0.0, 0.4125], ["N", 0.6667, 0.3333, 0.4125], ["N", 0.8333, 0.6667, 0.4125], ["N", 0.8333, 0.1667, 0.4125], ["Ga", 0.0, 0.5, 0.3714], ["Ga", 0.1667, 0.8333, 0.3714], ["Ga", 0.0, 0.0, 0.3714], ["Ga", 0.1667, 0.3333, 0.3714], ["Ga", 0.3333, 0.6667, 0.3714], ["Ga", 0.3333, 0.1667, 0.3714], ["Ga", 0.5, 0.5, 0.3714], ["Ga", 0.6667, 0.8333, 0.3714], ["Ga", 0.5, 0.0, 0.3714], ["Ga", 0.6667, 0.3333, 0.3714], ["Ga", 0.8333, 0.6667, 0.3714], ["Ga", 0.8333, 0.1667, 0.3714], ["N", 0.1667, 0.6667, 0.3579], ["N", 0.3333, 1.0, 0.3579], ["N", 0.1667, 0.1667, 0.3579], ["N", 0.3333, 0.5, 0.3579], ["N", 0.5, 0.8333, 0.3579], ["N", 0.5, 0.3333, 0.3579], ["N", 0.6667, 0.6667, 0.3579], ["N", 0.8333, 1.0, 0.3579], ["N", 0.6667, 0.1667, 0.3579], ["N", 0.8333, 0.5, 0.3579], ["N", 0.0, 0.8333, 0.3579], ["N", 1.0, 0.3333, 0.3579], ["H", 0.3333, 1.0, 0.3365], ["H", 0.1667, 0.1667, 0.3365], ["H", 0.3333, 0.5, 0.3365], ["H", 0.5, 0.8333, 0.3365], ["H", 0.6667, 0.6667, 0.3365], ["H", 0.6667, 0.1667, 0.3365], ["H", 0.8333, 0.5, 0.3365], ["H", 0.0, 0.8333, 0.3365], ["H", 1.0, 0.3333, 0.3365], ["Ga", 0.9981, 0.4959, 0.0022], ["Ga", 0.1668, 0.8338, 0.0016], ["Ga", 0.9961, 0.9965, 0.0031], ["Ga", 0.1655, 0.3315, 0.004], ["Ga", 0.3219, 0.6645, 0.9992], ["Ga", 0.3261, 0.1645, 0.0016], ["Ga", 0.4969, 0.4994, 0.0018], ["Ga", 0.6636, 0.8295, 0.9979], ["Ga", 0.4946, 0.0051, 0.9969], ["Ga", 0.664, 0.3336, 0.9986], ["Ga", 0.835, 0.6595, 0.9972], ["Ga", 0.8366, 0.1667, 0.9978], ["N", 0.1615, 0.6644, 0.0151], ["N", 0.3326, 0.0017, 0.0147], ["N", 0.164, 0.1658, 0.0159], ["N", 0.3333, 0.5016, 0.0139], ["N", 0.4946, 0.8335, 0.0102], ["N", 0.497, 0.3345, 0.0139], ["N", 0.6676, 0.6632, 0.0118], ["N", 0.8254, 0.9954, 0.0133], ["N", 0.6689, 0.1669, 0.0115], ["N", 0.8283, 0.4953, 0.014], ["N", 0.9954, 0.8278, 0.0131], ["N", 0.9987, 0.3294, 0.0147], ["Ga", 0.1662, 0.6663, 0.0551], ["Ga", 0.3341, 0.0002, 0.0548], ["Ga", 0.1671, 0.1665, 0.0559], ["Ga", 0.3339, 0.5009, 0.0551], ["Ga", 0.4994, 0.8342, 0.0529], ["Ga", 0.5003, 0.3335, 0.0547], ["Ga", 0.6681, 0.6668, 0.0538], ["Ga", 0.8315, 0.9998, 0.0542], ["Ga", 0.6673, 0.1668, 0.0531], ["Ga", 0.8319, 0.4994, 0.0543], ["Ga", 0.9992, 0.8315, 0.0544], ["Ga", 0.9987, 0.3323, 0.0551], ["N", 0.0, 0.5, 0.068], ["N", 0.1667, 0.8333, 0.068], ["N", 0.0, 0.0, 0.068], ["N", 0.1667, 0.3333, 0.068], ["N", 0.3333, 0.6667, 0.068], ["N", 0.3333, 0.1667, 0.068], ["N", 0.5, 0.5, 0.068], ["N", 0.6667, 0.8333, 0.068], ["N", 0.5, 0.0, 0.068], ["N", 0.6667, 0.3333, 0.068], ["N", 0.8333, 0.6667, 0.068], ["N", 0.8333, 0.1667, 0.068], ["Ga", 0.0, 0.5, 0.1092], ["Ga", 0.1667, 0.8333, 0.1092], ["Ga", 0.0, 0.0, 0.1092], ["Ga", 0.1667, 0.3333, 0.1092], ["Ga", 0.3333, 0.6667, 0.1092], ["Ga", 0.3333, 0.1667, 0.1092], ["Ga", 0.5, 0.5, 0.1092], ["Ga", 0.6667, 0.8333, 0.1092], ["Ga", 0.5, 0.0, 0.1092], ["Ga", 0.6667, 0.3333, 0.1092], ["Ga", 0.8333, 0.6667, 0.1092], ["Ga", 0.8333, 0.1667, 0.1092], ["N", 0.1667, 0.6667, 0.1226], ["N", 0.3333, 1.0, 0.1226], ["N", 0.1667, 0.1667, 0.1226], ["N", 0.3333, 0.5, 0.1226], ["N", 0.5, 0.8333, 0.1226], ["N", 0.5, 0.3333, 0.1226], ["N", 0.6667, 0.6667, 0.1226], ["N", 0.8333, 1.0, 0.1226], ["N", 0.6667, 0.1667, 0.1226], ["N", 0.8333, 0.5, 0.1226], ["N", 0.0, 0.8333, 0.1226], ["N", 1.0, 0.3333, 0.1226], ["Ga", 0.1667, 0.6667, 0.1638], ["Ga", 0.3333, 1.0, 0.1638], ["Ga", 0.1667, 0.1667, 0.1638], ["Ga", 0.3333, 0.5, 0.1638], ["Ga", 0.5, 0.8333, 0.1638], ["Ga", 0.5, 0.3333, 0.1638], ["Ga", 0.6667, 0.6667, 0.1638], ["Ga", 0.8333, 1.0, 0.1638], ["Ga", 0.6667, 0.1667, 0.1638], ["Ga", 0.8333, 0.5, 0.1638], ["Ga", 0.0, 0.8333, 0.1638], ["Ga", 1.0, 0.3333, 0.1638], ["N", 0.0, 0.5, 0.1772], ["N", 0.1667, 0.8333, 0.1772], ["N", 0.0, 0.0, 0.1772], ["N", 0.1667, 0.3333, 0.1772], ["N", 0.3333, 0.6667, 0.1772], ["N", 0.3333, 0.1667, 0.1772], ["N", 0.5, 0.5, 0.1772], ["N", 0.6667, 0.8333, 0.1772], ["N", 0.5, 0.0, 0.1772], ["N", 0.6667, 0.3333, 0.1772], ["N", 0.8333, 0.6667, 0.1772], ["N", 0.8333, 0.1667, 0.1772], ["Ga", 0.0, 0.5, 0.2184], ["Ga", 0.1667, 0.8333, 0.2184], ["Ga", 0.0, 0.0, 0.2184], ["Ga", 0.1667, 0.3333, 0.2184], ["Ga", 0.3333, 0.6667, 0.2184], ["Ga", 0.3333, 0.1667, 0.2184], ["Ga", 0.5, 0.5, 0.2184], ["Ga", 0.6667, 0.8333, 0.2184], ["Ga", 0.5, 0.0, 0.2184], ["Ga", 0.6667, 0.3333, 0.2184], ["Ga", 0.8333, 0.6667, 0.2184], ["Ga", 0.8333, 0.1667, 0.2184], ["N", 0.1667, 0.6667, 0.2318], ["N", 0.3333, 1.0, 0.2318], ["N", 0.1667, 0.1667, 0.2318], ["N", 0.3333, 0.5, 0.2318], ["N", 0.5, 0.8333, 0.2318], ["N", 0.5, 0.3333, 0.2318], ["N", 0.6667, 0.6667, 0.2318], ["N", 0.8333, 1.0, 0.2318], ["N", 0.6667, 0.1667, 0.2318], ["N", 0.8333, 0.5, 0.2318], ["N", 0.0, 0.8333, 0.2318], ["N", 1.0, 0.3333, 0.2318], ["H", 0.3333, 1.0, 0.2533], ["H", 0.1667, 0.1667, 0.2533], ["H", 0.3333, 0.5, 0.2533], ["H", 0.5, 0.8333, 0.2533], ["H", 0.6667, 0.6667, 0.2533], ["H", 0.6667, 0.1667, 0.2533], ["H", 0.8333, 0.5, 0.2533], ["H", 0.0, 0.8333, 0.2533], ["H", 1.0, 0.3333, 0.2533], ["Si", 0.2873, 0.4561, 0.7672], ["O", 0.0593, 0.1431, 0.9196], ["Si", 0.2792, 0.4371, 0.8832], ["O", 0.9802, 0.1015, 0.8412], ["Si", 0.6626, 0.5836, 0.651], ["O", 0.2849, 0.4681, 0.8019], ["O", 0.3519, 0.2145, 0.6261], ["In", 0.2573, 0.4075, 0.689], ["O", 0.4952, 0.0581, 0.96], ["O", 0.1365, 0.0519, 0.7639], ["O", 0.9044, 0.2108, 0.6327], ["O", 0.429, 0.6132, 0.7658], ["Si", 0.9299, 0.5476, 0.9444], ["Si", 0.4632, 0.8788, 0.9033], ["Si", 0.5298, 0.7196, 0.6909], ["Si", 0.5882, 0.2832, 0.8473], ["Si", 0.803, 0.334, 0.7132], ["O", 0.7947, 0.8381, 0.8428], ["Si", 0.7656, 0.191, 0.8169], ["O", 0.1469, 0.3231, 0.8647], ["O", 0.9956, 0.1864, 0.7658], ["O", 0.838, 0.7194, 0.7186], ["O", 0.0245, 0.0345, 0.9664], ["O", 0.9794, 0.9929, 0.6315], ["O", 0.8886, 0.1736, 0.9599], ["O", 0.6675, 0.3561, 0.8764], ["O", 0.0291, 0.8227, 0.6677], ["O", 0.4845, 0.7613, 0.9205], ["O", 0.2629, 0.206, 0.8087], ["O", 0.5233, 0.2161, 0.6657], ["O", 0.3175, 0.8664, 0.9141], ["O", 0.2131, 0.1043, 0.8853], ["Si", 0.9825, 0.0328, 0.7654], ["O", 0.054, 0.8725, 0.842], ["Si", 0.3467, 0.7086, 0.8487], ["O", 0.716, 0.4863, 0.6651], ["O", 0.1558, 0.4332, 0.747], ["O", 0.8374, 0.6314, 0.8182], ["Si", 0.276, 0.483, 0.9477], ["O", 0.6044, 0.6478, 0.6734], ["In", 0.6109, 0.2767, 0.7665], ["O", 0.6658, 0.7959, 0.9605], ["O", 0.4415, 0.7301, 0.8203], ["Si", 0.0761, 0.0157, 0.9072], ["O", 0.6468, 0.808, 0.715], ["O", 0.2382, 0.4603, 0.9147], ["O", 0.1815, 0.9004, 0.6235], ["O", 0.6429, 0.1791, 0.8381], ["O", 0.3859, 0.3738, 0.8875], ["O", 0.1687, 0.3232, 0.9623], ["Si", 0.0244, 0.1636, 0.9518], ["Si", 0.8071, 0.8426, 0.7147], ["O", 0.7138, 0.3162, 0.6259], ["Si", 0.4159, 0.8345, 0.6477], ["O", 0.1191, 0.9237, 0.9253], ["O", 0.0946, 0.2264, 0.711], ["O", 0.6343, 0.6415, 0.9133], ["In", 0.7356, 0.2341, 0.9021], ["Si", 0.4752, 0.1883, 0.9509], ["O", 0.8858, 0.2433, 0.7211], ["O", 0.8683, 0.9297, 0.6817], ["O", 0.3789, 0.6046, 0.7016], ["O", 0.9482, 0.9263, 0.8866], ["Si", 0.0438, 0.3741, 0.638], ["In", 0.0508, 0.6999, 0.8167], ["O", 0.8032, 0.7265, 0.6367], ["O", 0.0647, 0.3725, 0.6719], ["O", 0.285, 0.829, 0.6651], ["Si", 0.3802, 0.2246, 0.8894], ["O", 0.5805, 0.5993, 0.8081], ["Si", 0.9819, 0.2414, 0.8569], ["O", 0.336, 0.1796, 0.9635], ["Si", 0.3745, 0.2067, 0.6592], ["In", 0.8967, 0.6257, 0.7488], ["O", 0.3129, 0.3269, 0.7593], ["Si", 0.566, 0.6923, 0.9366], ["Si", 0.6865, 0.5369, 0.8056], ["O", 0.5623, 0.509, 0.6251], ["O", 0.4452, 0.5369, 0.9535], ["Si", 0.0336, 0.2772, 0.7372], ["O", 0.0603, 0.7115, 0.7749], ["O", 0.2554, 0.5972, 0.9637], ["O", 0.8912, 0.2164, 0.8842], ["O", 0.5949, 0.0327, 0.9058], ["O", 0.8649, 0.6646, 0.8732], ["O", 0.8218, 0.4359, 0.9205], ["O", 0.3618, 0.6947, 0.6286], ["Si", 0.6818, 0.327, 0.6581], ["O", 0.4244, 0.1916, 0.8584], ["O", 0.0163, 0.4951, 0.6271], ["Si", 0.9246, 0.8685, 0.654], ["O", 0.1792, 0.3744, 0.6254], ["O", 0.4987, 0.9738, 0.6284], ["O", 0.4581, 0.2055, 0.916], ["O", 0.741, 0.0314, 0.8176], ["O", 0.2557, 0.0542, 0.6706], ["O", 0.3742, 0.3322, 0.6756], ["Si", 0.1928, 0.9004, 0.6571], ["Si", 0.9067, 0.8123, 0.861], ["O", 0.8569, 0.6285, 0.9595], ["O", 0.6165, 0.3289, 0.961], ["O", 0.4353, 0.8383, 0.8698], ["O", 0.7005, 0.4965, 0.7727], ["O", 0.1946, 0.6829, 0.8405], ["O", 0.5252, 0.8373, 0.6711], ["O", 0.7845, 0.2958, 0.6789], ["O", 0.9089, 0.4893, 0.7221], ["O", 0.2133, 0.8333, 0.9656], ["O", 0.6009, 0.3839, 0.8219], ["In", 0.9193, 0.1596, 0.6797], ["O", 0.8903, 0.9624, 0.7378], ["Si", 0.1806, 0.8201, 0.933], ["Si", 0.4436, 0.6119, 0.8009], ["Si", 0.2839, 0.1832, 0.7759], ["O", 0.4069, 0.1508, 0.7715], ["O", 0.6511, 0.2626, 0.7261], ["O", 0.9669, 0.4582, 0.9651], ["Si", 0.8454, 0.9734, 0.8233], ["In", 0.1736, 0.087, 0.8409], ["O", 0.3457, 0.5764, 0.865], ["In", 0.7284, 0.5385, 0.9018], ["O", 0.9058, 0.9503, 0.794], ["O", 0.0595, 0.6616, 0.9253], ["O", 0.9201, 0.2936, 0.8314], ["O", 0.754, 0.2447, 0.7869]]}, "structure_after_r2scan": {"lattice_angstrom": [[9.567, 5.524, 0.0], [-9.567, 5.524, 0.0], [0.0, 0.0, 47.576]], "sites_fractional": [["Ga", 0.0034, 0.5026, 0.5895], ["Ga", 0.1726, 0.8374, 0.5887], ["Ga", 0.0046, 0.0003, 0.5931], ["Ga", 0.1732, 0.3342, 0.5884], ["Ga", 0.3356, 0.6648, 0.591], ["Ga", 0.3369, 0.1653, 0.5903], ["Ga", 0.5032, 0.4956, 0.5896], ["Ga", 0.6676, 0.8358, 0.5835], ["Ga", 0.5015, 0.9984, 0.5909], ["Ga", 0.6679, 0.3307, 0.5902], ["Ga", 0.8338, 0.6704, 0.588], ["Ga", 0.8395, 0.1731, 0.5932], ["N", 0.1707, 0.669, 0.5765], ["N", 0.3401, 0.0028, 0.5755], ["N", 0.1665, 0.1629, 0.577], ["N", 0.341, 0.5024, 0.5762], ["N", 0.5005, 0.8321, 0.5754], ["N", 0.5046, 0.3321, 0.5755], ["N", 0.6691, 0.6693, 0.5757], ["N", 0.8378, 0.0039, 0.5784], ["N", 0.6709, 0.1631, 0.5771], ["N", 0.8353, 0.5041, 0.5772], ["N", 0.9999, 0.8346, 0.5768], ["N", 0.0016, 0.3335, 0.5758], ["Ga", 0.1675, 0.6671, 0.5355], ["Ga", 0.3352, 0.0016, 0.5352], ["Ga", 0.1669, 0.166, 0.5358], ["Ga", 0.3346, 0.501, 0.5354], ["Ga", 0.498, 0.8335, 0.5346], ["Ga", 0.5006, 0.3326, 0.5353], ["Ga", 0.6665, 0.6655, 0.5342], ["Ga", 0.8365, 0.0038, 0.5357], ["Ga", 0.6674, 0.1657, 0.5361], ["Ga", 0.8333, 0.5001, 0.5355], ["Ga", 0.0002, 0.8342, 0.5354], ["Ga", 0.9995, 0.3328, 0.5354], ["N", 0.0, 0.5, 0.5217], ["N", 0.1667, 0.8333, 0.5217], ["N", 0.0, 0.0, 0.5217], ["N", 0.1667, 0.3333, 0.5217], ["N", 0.3333, 0.6667, 0.5217], ["N", 0.3333, 0.1667, 0.5217], ["N", 0.5, 0.5, 0.5217], ["N", 0.6667, 0.8333, 0.5217], ["N", 0.5, 0.0, 0.5217], ["N", 0.6667, 0.3333, 0.5217], ["N", 0.8333, 0.6667, 0.5217], ["N", 0.8333, 0.1667, 0.5217], ["Ga", 0.0, 0.5, 0.4806], ["Ga", 0.1667, 0.8333, 0.4806], ["Ga", 0.0, 0.0, 0.4806], ["Ga", 0.1667, 0.3333, 0.4806], ["Ga", 0.3333, 0.6667, 0.4806], ["Ga", 0.3333, 0.1667, 0.4806], ["Ga", 0.5, 0.5, 0.4806], ["Ga", 0.6667, 0.8333, 0.4806], ["Ga", 0.5, 0.0, 0.4806], ["Ga", 0.6667, 0.3333, 0.4806], ["Ga", 0.8333, 0.6667, 0.4806], ["Ga", 0.8333, 0.1667, 0.4806], ["N", 0.1667, 0.6667, 0.4671], ["N", 0.3333, 1.0, 0.4671], ["N", 0.1667, 0.1667, 0.4671], ["N", 0.3333, 0.5, 0.4671], ["N", 0.5, 0.8333, 0.4671], ["N", 0.5, 0.3333, 0.4671], ["N", 0.6667, 0.6667, 0.4671], ["N", 0.8333, 1.0, 0.4671], ["N", 0.6667, 0.1667, 0.4671], ["N", 0.8333, 0.5, 0.4671], ["N", 0.0, 0.8333, 0.4671], ["N", 1.0, 0.3333, 0.4671], ["Ga", 0.1667, 0.6667, 0.426], ["Ga", 0.3333, 1.0, 0.426], ["Ga", 0.1667, 0.1667, 0.426], ["Ga", 0.3333, 0.5, 0.426], ["Ga", 0.5, 0.8333, 0.426], ["Ga", 0.5, 0.3333, 0.426], ["Ga", 0.6667, 0.6667, 0.426], ["Ga", 0.8333, 1.0, 0.426], ["Ga", 0.6667, 0.1667, 0.426], ["Ga", 0.8333, 0.5, 0.426], ["Ga", 0.0, 0.8333, 0.426], ["Ga", 1.0, 0.3333, 0.426], ["N", 0.0, 0.5, 0.4125], ["N", 0.1667, 0.8333, 0.4125], ["N", 0.0, 0.0, 0.4125], ["N", 0.1667, 0.3333, 0.4125], ["N", 0.3333, 0.6667, 0.4125], ["N", 0.3333, 0.1667, 0.4125], ["N", 0.5, 0.5, 0.4125], ["N", 0.6667, 0.8333, 0.4125], ["N", 0.5, 0.0, 0.4125], ["N", 0.6667, 0.3333, 0.4125], ["N", 0.8333, 0.6667, 0.4125], ["N", 0.8333, 0.1667, 0.4125], ["Ga", 0.0, 0.5, 0.3714], ["Ga", 0.1667, 0.8333, 0.3714], ["Ga", 0.0, 0.0, 0.3714], ["Ga", 0.1667, 0.3333, 0.3714], ["Ga", 0.3333, 0.6667, 0.3714], ["Ga", 0.3333, 0.1667, 0.3714], ["Ga", 0.5, 0.5, 0.3714], ["Ga", 0.6667, 0.8333, 0.3714], ["Ga", 0.5, 0.0, 0.3714], ["Ga", 0.6667, 0.3333, 0.3714], ["Ga", 0.8333, 0.6667, 0.3714], ["Ga", 0.8333, 0.1667, 0.3714], ["N", 0.1667, 0.6667, 0.3579], ["N", 0.3333, 1.0, 0.3579], ["N", 0.1667, 0.1667, 0.3579], ["N", 0.3333, 0.5, 0.3579], ["N", 0.5, 0.8333, 0.3579], ["N", 0.5, 0.3333, 0.3579], ["N", 0.6667, 0.6667, 0.3579], ["N", 0.8333, 1.0, 0.3579], ["N", 0.6667, 0.1667, 0.3579], ["N", 0.8333, 0.5, 0.3579], ["N", 0.0, 0.8333, 0.3579], ["N", 1.0, 0.3333, 0.3579], ["H", 0.3333, 1.0, 0.3365], ["H", 0.1667, 0.1667, 0.3365], ["H", 0.3333, 0.5, 0.3365], ["H", 0.5, 0.8333, 0.3365], ["H", 0.6667, 0.6667, 0.3365], ["H", 0.6667, 0.1667, 0.3365], ["H", 0.8333, 0.5, 0.3365], ["H", 0.0, 0.8333, 0.3365], ["H", 1.0, 0.3333, 0.3365], ["Ga", 0.9969, 0.4967, 0.0018], ["Ga", 0.1671, 0.8347, 0.0011], ["Ga", 0.9961, 0.998, 0.0028], ["Ga", 0.1654, 0.3328, 0.0036], ["Ga", 0.3209, 0.6649, 0.9989], ["Ga", 0.3261, 0.1658, 0.0015], ["Ga", 0.4973, 0.5006, 0.0015], ["Ga", 0.6624, 0.8304, 0.9977], ["Ga", 0.4941, 0.0066, 0.9967], ["Ga", 0.663, 0.3343, 0.9984], ["Ga", 0.8349, 0.6609, 0.9973], ["Ga", 0.8362, 0.1677, 0.9977], ["N", 0.1607, 0.6649, 0.0148], ["N", 0.3321, 0.0026, 0.0145], ["N", 0.1641, 0.1673, 0.0157], ["N", 0.3331, 0.5024, 0.0136], ["N", 0.4935, 0.8343, 0.01], ["N", 0.4967, 0.3354, 0.0139], ["N", 0.6676, 0.6649, 0.0118], ["N", 0.825, 0.9961, 0.0131], ["N", 0.6687, 0.1681, 0.0114], ["N", 0.8275, 0.496, 0.0138], ["N", 0.9963, 0.8297, 0.0129], ["N", 0.9987, 0.3307, 0.0145], ["Ga", 0.166, 0.6663, 0.0549], ["Ga", 0.3341, 0.0003, 0.0547], ["Ga", 0.1671, 0.1667, 0.0558], ["Ga", 0.3338, 0.5009, 0.055], ["Ga", 0.4992, 0.8344, 0.0528], ["Ga", 0.5002, 0.3336, 0.0546], ["Ga", 0.6681, 0.6668, 0.0538], ["Ga", 0.8313, 0.9999, 0.054], ["Ga", 0.6673, 0.1669, 0.0531], ["Ga", 0.8318, 0.4994, 0.0543], ["Ga", 0.9992, 0.8316, 0.0542], ["Ga", 0.9987, 0.3323, 0.055], ["N", 0.0, 0.5, 0.068], ["N", 0.1667, 0.8333, 0.068], ["N", 0.0, 0.0, 0.068], ["N", 0.1667, 0.3333, 0.068], ["N", 0.3333, 0.6667, 0.068], ["N", 0.3333, 0.1667, 0.068], ["N", 0.5, 0.5, 0.068], ["N", 0.6667, 0.8333, 0.068], ["N", 0.5, 0.0, 0.068], ["N", 0.6667, 0.3333, 0.068], ["N", 0.8333, 0.6667, 0.068], ["N", 0.8333, 0.1667, 0.068], ["Ga", 0.0, 0.5, 0.1092], ["Ga", 0.1667, 0.8333, 0.1092], ["Ga", 0.0, 0.0, 0.1092], ["Ga", 0.1667, 0.3333, 0.1092], ["Ga", 0.3333, 0.6667, 0.1092], ["Ga", 0.3333, 0.1667, 0.1092], ["Ga", 0.5, 0.5, 0.1092], ["Ga", 0.6667, 0.8333, 0.1092], ["Ga", 0.5, 0.0, 0.1092], ["Ga", 0.6667, 0.3333, 0.1092], ["Ga", 0.8333, 0.6667, 0.1092], ["Ga", 0.8333, 0.1667, 0.1092], ["N", 0.1667, 0.6667, 0.1226], ["N", 0.3333, 1.0, 0.1226], ["N", 0.1667, 0.1667, 0.1226], ["N", 0.3333, 0.5, 0.1226], ["N", 0.5, 0.8333, 0.1226], ["N", 0.5, 0.3333, 0.1226], ["N", 0.6667, 0.6667, 0.1226], ["N", 0.8333, 1.0, 0.1226], ["N", 0.6667, 0.1667, 0.1226], ["N", 0.8333, 0.5, 0.1226], ["N", 0.0, 0.8333, 0.1226], ["N", 1.0, 0.3333, 0.1226], ["Ga", 0.1667, 0.6667, 0.1638], ["Ga", 0.3333, 1.0, 0.1638], ["Ga", 0.1667, 0.1667, 0.1638], ["Ga", 0.3333, 0.5, 0.1638], ["Ga", 0.5, 0.8333, 0.1638], ["Ga", 0.5, 0.3333, 0.1638], ["Ga", 0.6667, 0.6667, 0.1638], ["Ga", 0.8333, 1.0, 0.1638], ["Ga", 0.6667, 0.1667, 0.1638], ["Ga", 0.8333, 0.5, 0.1638], ["Ga", 0.0, 0.8333, 0.1638], ["Ga", 1.0, 0.3333, 0.1638], ["N", 0.0, 0.5, 0.1772], ["N", 0.1667, 0.8333, 0.1772], ["N", 0.0, 0.0, 0.1772], ["N", 0.1667, 0.3333, 0.1772], ["N", 0.3333, 0.6667, 0.1772], ["N", 0.3333, 0.1667, 0.1772], ["N", 0.5, 0.5, 0.1772], ["N", 0.6667, 0.8333, 0.1772], ["N", 0.5, 0.0, 0.1772], ["N", 0.6667, 0.3333, 0.1772], ["N", 0.8333, 0.6667, 0.1772], ["N", 0.8333, 0.1667, 0.1772], ["Ga", 0.0, 0.5, 0.2184], ["Ga", 0.1667, 0.8333, 0.2184], ["Ga", 0.0, 0.0, 0.2184], ["Ga", 0.1667, 0.3333, 0.2184], ["Ga", 0.3333, 0.6667, 0.2184], ["Ga", 0.3333, 0.1667, 0.2184], ["Ga", 0.5, 0.5, 0.2184], ["Ga", 0.6667, 0.8333, 0.2184], ["Ga", 0.5, 0.0, 0.2184], ["Ga", 0.6667, 0.3333, 0.2184], ["Ga", 0.8333, 0.6667, 0.2184], ["Ga", 0.8333, 0.1667, 0.2184], ["N", 0.1667, 0.6667, 0.2318], ["N", 0.3333, 1.0, 0.2318], ["N", 0.1667, 0.1667, 0.2318], ["N", 0.3333, 0.5, 0.2318], ["N", 0.5, 0.8333, 0.2318], ["N", 0.5, 0.3333, 0.2318], ["N", 0.6667, 0.6667, 0.2318], ["N", 0.8333, 1.0, 0.2318], ["N", 0.6667, 0.1667, 0.2318], ["N", 0.8333, 0.5, 0.2318], ["N", 0.0, 0.8333, 0.2318], ["N", 1.0, 0.3333, 0.2318], ["H", 0.3333, 1.0, 0.2533], ["H", 0.1667, 0.1667, 0.2533], ["H", 0.3333, 0.5, 0.2533], ["H", 0.5, 0.8333, 0.2533], ["H", 0.6667, 0.6667, 0.2533], ["H", 0.6667, 0.1667, 0.2533], ["H", 0.8333, 0.5, 0.2533], ["H", 0.0, 0.8333, 0.2533], ["H", 1.0, 0.3333, 0.2533], ["Si", 0.2854, 0.4521, 0.7664], ["O", 0.0574, 0.1446, 0.9192], ["Si", 0.2769, 0.4385, 0.8825], ["O", 0.9783, 0.102, 0.8409], ["Si", 0.662, 0.5796, 0.651], ["O", 0.2828, 0.4645, 0.801], ["O", 0.3518, 0.2097, 0.6264], ["In", 0.2572, 0.4015, 0.689], ["O", 0.4932, 0.0597, 0.9598], ["O", 0.1336, 0.0475, 0.7634], ["O", 0.9029, 0.2065, 0.6326], ["O", 0.4261, 0.6093, 0.7648], ["Si", 0.9282, 0.5501, 0.944], ["Si", 0.4605, 0.8808, 0.9021], ["Si", 0.5277, 0.7143, 0.6908], ["Si", 0.5865, 0.284, 0.8466], ["Si", 0.8027, 0.3294, 0.7127], ["O", 0.7918, 0.8387, 0.8427], ["Si", 0.7632, 0.1906, 0.8164], ["O", 0.1446, 0.3239, 0.8642], ["O", 0.9937, 0.1821, 0.7653], ["O", 0.8337, 0.7126, 0.7183], ["O", 0.0241, 0.0369, 0.9661], ["O", 0.9793, 0.9884, 0.6318], ["O", 0.8874, 0.1748, 0.9597], ["O", 0.6663, 0.3588, 0.8756], ["O", 0.0285, 0.8182, 0.6681], ["O", 0.4821, 0.7643, 0.9196], ["O", 0.261, 0.203, 0.8078], ["O", 0.5244, 0.2116, 0.6657], ["O", 0.315, 0.868, 0.9132], ["O", 0.2113, 0.1056, 0.885], ["Si", 0.98, 0.0285, 0.7651], ["O", 0.0505, 0.8717, 0.8415], ["Si", 0.3452, 0.7089, 0.8476], ["O", 0.7155, 0.4825, 0.6651], ["O", 0.1535, 0.4283, 0.7463], ["O", 0.8346, 0.6296, 0.817], ["Si", 0.2742, 0.4855, 0.947], ["O", 0.603, 0.6431, 0.6734], ["In", 0.6077, 0.2725, 0.7655], ["O", 0.6625, 0.7989, 0.96], ["O", 0.4391, 0.7281, 0.8191], ["Si", 0.0742, 0.0171, 0.9068], ["O", 0.6441, 0.8026, 0.715], ["O", 0.236, 0.4624, 0.914], ["O", 0.1803, 0.8958, 0.6239], ["O", 0.6408, 0.1795, 0.8376], ["O", 0.3835, 0.3751, 0.887], ["O", 0.1678, 0.3257, 0.9618], ["Si", 0.0234, 0.1655, 0.9514], ["Si", 0.804, 0.8363, 0.7147], ["O", 0.7138, 0.3139, 0.6256], ["Si", 0.4136, 0.8287, 0.6477], ["O", 0.1175, 0.9255, 0.9249], ["O", 0.0939, 0.22, 0.7106], ["O", 0.6329, 0.6455, 0.9128], ["In", 0.7344, 0.2369, 0.9017], ["Si", 0.4742, 0.1904, 0.9505], ["O", 0.8847, 0.2379, 0.7205], ["O", 0.8662, 0.9234, 0.6818], ["O", 0.3771, 0.5986, 0.7016], ["O", 0.9463, 0.9273, 0.8862], ["Si", 0.0432, 0.3689, 0.638], ["In", 0.0479, 0.7003, 0.8163], ["O", 0.8031, 0.7223, 0.637], ["O", 0.0649, 0.3667, 0.6719], ["O", 0.2833, 0.823, 0.6653], ["Si", 0.3785, 0.2261, 0.889], ["O", 0.5778, 0.5971, 0.8068], ["Si", 0.9795, 0.242, 0.8564], ["O", 0.3357, 0.1826, 0.9634], ["Si", 0.375, 0.2013, 0.6595], ["In", 0.895, 0.6212, 0.7483], ["O", 0.3105, 0.3227, 0.7584], ["Si", 0.5639, 0.6963, 0.9359], ["Si", 0.6838, 0.5348, 0.8043], ["O", 0.5622, 0.5058, 0.6251], ["O", 0.4437, 0.5404, 0.9526], ["Si", 0.0323, 0.2717, 0.7365], ["O", 0.0562, 0.7109, 0.7746], ["O", 0.2542, 0.5994, 0.9633], ["O", 0.8889, 0.2176, 0.8836], ["O", 0.5919, 0.0351, 0.9047], ["O", 0.8617, 0.6651, 0.8729], ["O", 0.8193, 0.4385, 0.9203], ["O", 0.3592, 0.6894, 0.6285], ["Si", 0.6822, 0.3239, 0.6579], ["O", 0.4229, 0.1933, 0.8579], ["O", 0.0184, 0.4919, 0.6274], ["Si", 0.9244, 0.8638, 0.6543], ["O", 0.1782, 0.368, 0.6256], ["O", 0.496, 0.9682, 0.6284], ["O", 0.4567, 0.2074, 0.9156], ["O", 0.7392, 0.0314, 0.8172], ["O", 0.2564, 0.049, 0.671], ["O", 0.3749, 0.3267, 0.676], ["Si", 0.192, 0.8952, 0.6574], ["Si", 0.9041, 0.8129, 0.8607], ["O", 0.8562, 0.6312, 0.9595], ["O", 0.6159, 0.3304, 0.9608], ["O", 0.4332, 0.8393, 0.8686], ["O", 0.6975, 0.4924, 0.7716], ["O", 0.1932, 0.6836, 0.8396], ["O", 0.5232, 0.8316, 0.6709], ["O", 0.7856, 0.2931, 0.6784], ["O", 0.9086, 0.4842, 0.722], ["O", 0.2123, 0.8347, 0.9651], ["O", 0.5985, 0.3829, 0.821], ["In", 0.918, 0.1533, 0.6793], ["O", 0.8874, 0.9568, 0.7376], ["Si", 0.179, 0.8218, 0.9324], ["Si", 0.4408, 0.6092, 0.7998], ["Si", 0.2814, 0.179, 0.7751], ["O", 0.4041, 0.1462, 0.7706], ["O", 0.65, 0.2575, 0.7252], ["O", 0.9657, 0.461, 0.9647], ["Si", 0.8434, 0.9734, 0.823], ["In", 0.1718, 0.0859, 0.8403], ["O", 0.3438, 0.5771, 0.8642], ["In", 0.7249, 0.5398, 0.9015], ["O", 0.9035, 0.9482, 0.7939], ["O", 0.0572, 0.6637, 0.9248], ["O", 0.9177, 0.2936, 0.8307], ["O", 0.7518, 0.2441, 0.7864]]}, "definitions": "The barrier for holes is the channel's valence edge less the insulator's, and that for electrons is the insulator's conduction edge less the channel's. By our own rule, the glass's valence edge passes over one filled level for every 20 anions, which in oxides usually puts it 0.2 to 0.7 eV under the highest, and with nitrogen can put it further. Its conduction edge passes over up to as many empty levels that are spread over fewer than ten atoms.", "run_times": ["r²SCAN and HSE06 on the channel's crystal (4 atoms): 11 s on 16 vCPUs (Intel Xeon).", "melt, quench and vibrations of the glass with PET-MAD, 6 runs (116 atoms): 4,463 to 4,695 s each on 4 vCPUs (AMD EPYC).", "r²SCAN relaxation of the glass in the DFT code, 6 runs (116 atoms): 132 to 743 s each on 16 vCPUs (AMD EPYC, Intel Xeon).", "levels of the glass in the DFT code, once with HSE06 and twice with dielectric-dependent PBE0, 6 runs (116 atoms): 223 to 407 s each on 16 vCPUs (AMD EPYC).", "melt and quench of the insulator on the channel with PET-MAD, 10 runs (293 atoms): 1,203 to 4,029 s each on 16 vCPUs (AMD EPYC).", "r²SCAN relaxation of the stack in the DFT code, 10 runs (383 atoms): 276 to 1,122 s each on 16 vCPUs (AMD EPYC, Intel Xeon)."]}